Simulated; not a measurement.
{"formula": "K4La3PaS8", "space_group": "R-3m", "property": "relaxed structure and formation energy", "method": {"name": "r²SCAN+rVV10", "program": "dft", "known_error": "On compounds of Pa to Cm in our tests, with or without rVV10, it missed over 50 measured formation enthalpies by 0.07 to 0.08 eV per atom and 147 volumes by 2.2% on average. Its competing phases and elements may have used any of our builds. Put on one zero, their energies agreed within 0.13 meV per atom in nine of ten, but about one magnetic run in fifty ended in another state."}, "notes": ["A learned potential took the relaxation's first steps, and DFT finished it. No distortion of lower symmetry was looked for, except any that an order of spins or orbitals brings, so the crystal may be unstable against one.", "The values with spin–orbit coupling rest on a further run, with no atom moved and the spins started along c. All the others leave it out. With Pa to Cm we haven't tested the coupling's effect on the formation energy against measurement, and it can differ much between functionals and between programs.", "The hull is built from a list of measured and predicted phases of these elements, in the same method. Most of those were relaxed by a learned potential and then loosely by DFT, which in a few left the potential's cell as it was.", "In our tests the cohesive energies of Th to Cm missed by up to 1 eV per atom.", "The states at the Fermi level are averaged over about 0.1 eV.", "A label such as K1 counts that element's sites, in the structure's order.", "The formation energy is relative to bcc K, double hcp La, tetragonal Pa and orthorhombic S₈.", "Our list of phases has no other structure of this formula, so none was compared.", "Few compounds of Pa have been made, so a missing competing phase is likelier than usual.", "A partly filled 5f shell has several states in r²SCAN, and a calculation can end in one that is up to 0.1 eV per atom above the lowest, with another gap and another ranking of the magnetic orders.", "The moments on protactinium are the spins alone, without the orbital moment, which opposes the spin and is usually as large or larger. The real moments on protactinium, and their order, may be quite different, or they may vanish.", "Protactinium has no stable isotope, so this crystal is radioactive.", "r²SCAN+rVV10 can give a metal moments that are too large, or that the real one lacks, and can choose the wrong order."], "values": {"formation_energy_eV_per_atom": -2.072, "energy_above_hull_meV_per_atom": 31, "cohesive_energy_eV_per_atom": 5.06, "band_gap_eV": 0.0, "states_at_fermi_level_per_eV_per_atom": 0.45, "unenhanced_sommerfeld_coefficient_mJ_per_K2_per_mol_of_atoms": 1.06, "density_g_per_cm3": 3.93, "volume_Å3_per_atom": 28.01, "magnetic_order": "antiferromagnetic", "kind_of_order_is_decided_in_this_method": true, "net_moment_μB_per_formula_unit": 0.0, "formation_energy_with_spin_orbit_eV_per_atom": -2.071, "band_gap_with_spin_orbit_eV": 0.0, "states_at_fermi_level_with_spin_orbit_per_eV_per_atom": 0.45, "dimensions_of_bonding": 3, "is_polar": false, "nearest_neighbours_Å": {"Pa–S": 2.8, "La–S": 2.9, "K–S": 3.18}, "neighbours": {"K1": "6 S at 3.29 Å [KS₆ octahedron, angles 83 to 97°]", "K2": "6 S (4 at 3.18 and 2 at 3.19 Å) [KS₆ octahedron, angles 79 to 101°]", "La": "6 S (2 at 2.90 and 4 at 2.92 Å) [LaS₆ octahedron, angles 83 to 97°]", "Pa": "6 S at 2.80 Å [PaS₆ octahedron]", "S1": "3 La at 2.90 Å and 3 K at 3.19 Å", "S2": "1 Pa at 2.80 Å, 2 La at 2.92 Å and 3 K (2 at 3.18 and 1 at 3.29 Å)"}, "lowest_mixture_of_other_formulas": [{"formula": "KLaS2", "space_group": "R-3m", "share_of_atoms": 0.75, "formation_energy_eV_per_atom": -2.205, "structure_is_from": "the Materials Project"}, {"formula": "K2PaS3", "space_group": "C2/m", "share_of_atoms": 0.125, "formation_energy_eV_per_atom": -1.804, "structure_is_from": "Alexandria"}, {"formula": "KPa2S3", "space_group": "P6_3/mmc", "share_of_atoms": 0.125, "formation_energy_eV_per_atom": -1.797, "structure_is_by_analogy": true}], "energy_above_that_mixture_meV_per_atom": 31}, "structure": {"cell": {"a": 8.435, "c": 21.819}, "sites": [["K", "3a", 0, 0, 0], ["K", "9e", 0.5, 0, 0], ["La", "9d", 0.5, 0, 0.5], ["Pa", "3b", 0, 0, 0.5], ["S", "6c", 0, 0, 0.2387], ["S", "18h", 0.1605, 0.8395, 0.5703]], "relaxed_in": "r²SCAN+rVV10", "before_relaxation": {"source": "a calculated one from the Alexandria database", "space_group": "R-3m", "cell": {"a": 8.471, "c": 22.156}, "sites": [["K", "3a", 0, 0, 0], ["K", "9e", 0.5, 0, 0], ["La", "9d", 0.5, 0, 0.5], ["Pa", "3b", 0, 0, 0.5], ["S", "6c", 0, 0, 0.2373], ["S", "18h", 0.1598, 0.8402, 0.5689]]}}, "notes_on_the_results": {"notes": ["Through its 6 S, La shares edges with 4 La and 2 Pa. Through its 6 S, Pa shares edges with 6 La. That count leaves out K.", "Its Fermi level lies about 0.6 eV above a gap of about 2.5 eV, with 4 electrons between them for every 32 atoms. r²SCAN puts the filled 5f levels of protactinium too high and the empty ones too low, which can close a gap."]}, "run_times": {"relaxation_and_ground_state": ["The learned potential PET-MAD, first guess at the structure, which DFT may not use (16 atoms): 12 s on 4 vCPUs (AMD EPYC).", "r²SCAN+rVV10 single point (16 atoms, 25 k-points, spin-polarised): 22 s on 4 vCPUs (Intel Xeon).", "r²SCAN+rVV10 single point, 15 runs: from 9 s (16 atoms, 5×5×5 k-mesh, light settings) to 3.8 min (32 atoms, 256 k-points, spin-polarised) on 16 vCPUs, summing to 8.6 min.", "r²SCAN+rVV10 relaxation, 2 runs (spin-polarised): 26 s (16 atoms, 108 k-points, 5 steps) and 49 s (32 atoms, 48 k-points, 4 steps) on 16 vCPUs.", "r²SCAN+rVV10 single point with band energies (32 atoms, 256 k-points, bands at 35 k-points, spin-polarised): 2.0 min on 16 vCPUs (Intel Xeon).", "r²SCAN+rVV10 single point with density of states (32 atoms, 25 k-points, 200-point k-mesh for the density of states, spin-polarised): 41 s on 16 vCPUs (Intel Xeon).", "r²SCAN+rVV10+SOC single point with density of states (32 atoms, 25 k-points, 200-point k-mesh for the density of states): 2.2 min on 16 vCPUs (Intel Xeon).", "Together these used 4.0 vCPU-hours."]}}